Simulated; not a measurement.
{"formula": "CaSn2", "space_group": "Cmmm", "property": "relaxed structure and formation energy", "method": {"name": "r²SCAN", "program": "dft", "known_error": "On alloys and other crystals with few anions or none in our tests, it missed measured formation enthalpies by 0.05 eV per atom and volumes by 1.5% on average. Its competing phases and elements may have used any of our builds. Put on one zero, their energies agreed within 0.13 meV per atom in nine of ten, but about one magnetic run in fifty ended in another state."}, "notes": ["A learned potential took the relaxation's first steps, and DFT finished it. No distortion of lower symmetry was looked for, except any that an order of spins or orbitals brings, so the crystal may be unstable against one.", "The values with spin–orbit coupling rest on a further run, with no atom moved. All the others leave it out.", "The hull is built from a list of measured and predicted phases of these elements, in the same method. Most of those were relaxed by a learned potential and then loosely by DFT, which in a few left the potential's cell as it was.", "The states at the Fermi level are averaged over about 0.1 eV.", "A label such as Sn1 counts that element's sites, in the structure's order.", "The formation energy is relative to fcc Ca and grey Sn.", "r²SCAN puts grey tin, the reference for Sn, about 0.1 eV per atom too far below white tin, the metal (against the real difference in Mehl et al., arXiv:2010.07168). So a metal's formation energy can be about 0.1 eV too high for each Sn atom, as our fit to measured intermetallics also finds, with a wide scatter. That changes its energy above the hull only where elemental Sn is a competing phase."], "values": {"formation_energy_eV_per_atom": -0.448, "energy_above_hull_meV_per_atom": 100, "cohesive_energy_eV_per_atom": 3.32, "band_gap_eV": 0.0, "states_at_fermi_level_per_eV_per_atom": 0.37, "unenhanced_sommerfeld_coefficient_mJ_per_K2_per_mol_of_atoms": 0.87, "density_g_per_cm3": 5.68, "volume_Å3_per_atom": 27.06, "magnetic_order": "none", "formation_energy_with_spin_orbit_eV_per_atom": -0.448, "band_gap_with_spin_orbit_eV": 0.0, "states_at_fermi_level_with_spin_orbit_per_eV_per_atom": 0.36, "dimensions_of_bonding": 3, "is_polar": false, "nearest_neighbours_Å": {"Ca–Sn": 3.24, "Sn–Sn": 3.24}, "neighbours": {"Ca": "10 Sn (4 at 3.24, 4 at 3.37 and 2 at 3.45 Å) and 2 Ca at 3.67 Å", "Sn1": "4 Ca at 3.24 Å and 8 Sn (4 at 3.35 and 4 at 3.45 Å) [cuboctahedron]", "Sn2": "4 Ca at 3.24 Å and 8 Sn (4 at 3.35 and 4 at 3.45 Å) [cuboctahedron]", "Sn3": "6 Sn (2 at 3.24 and 4 at 3.45 Å) and 6 Ca (4 at 3.37 and 2 at 3.45 Å)"}, "lowest_mixture_of_other_formulas": [{"formula": "CaSn", "space_group": "Cmcm", "share_of_atoms": 0.667, "formation_energy_eV_per_atom": -0.75, "structure_is_from": "the Materials Project"}, {"formula": "Sn", "share_of_atoms": 0.333}], "energy_above_that_mixture_meV_per_atom": 51}, "structure": {"cell": {"a": 4.746, "b": 14.443, "c": 4.737}, "sites": [["Ca", "4i", 0, 0.3471, 0], ["Sn", "2a", 0, 0, 0], ["Sn", "2c", 0.5, 0, 0.5], ["Sn", "4j", 0, 0.1734, 0.5]], "relaxed_in": "r²SCAN", "before_relaxation": {"source": "a calculated one from the Alexandria database", "space_group": "Cmmm", "cell": {"a": 4.73, "b": 14.702, "c": 4.726}, "sites": [["Ca", "4i", 0, 0.3464, 0], ["Sn", "2a", 0, 0, 0], ["Sn", "2c", 0.5, 0, 0.5], ["Sn", "4j", 0, 0.1737, 0.5]]}}, "notes_on_the_results": {"notes": ["The crystal lies 100 meV per atom above another structure of this formula, one built by analogy with a form of CaGe₂, in space group R-3m. That structure has a formation energy of −0.548 eV per atom and 31.6 Å³ per atom, and is listed with 3 atoms in its primitive cell. On its own mesh of k-points, that structure's gap is zero in r²SCAN.", "No moments survive from a start with parallel spins."]}, "run_times": {"relaxation_and_ground_state": ["The learned potential PET-MAD, first guess at the structure, which DFT may not use (6 atoms): 16 s on 4 vCPUs (AMD EPYC).", "r²SCAN single point, 4 runs (6 atoms): from 11 s (75 k-points, spin-polarised) to 30 s (576 k-points) on 4 vCPUs (Intel Xeon), summing to 77 s.", "r²SCAN relaxation (6 atoms, 240 k-points, 7 steps): 34 s on 4 vCPUs (Intel Xeon).", "r²SCAN relaxation (6 atoms, 576 k-points, 5 steps): 9 s on 16 vCPUs (AMD EPYC).", "r²SCAN single point with band energies (6 atoms, 270 k-points, bands at 245 k-points): 6 s on 16 vCPUs (Intel Xeon).", "r²SCAN single point with density of states (6 atoms, 144 k-points, 1,152-point k-mesh for the density of states): 17 s on 4 vCPUs (Intel Xeon).", "r²SCAN+SOC single point with density of states (6 atoms, 144 k-points, 1,152-point k-mesh for the density of states): 32 s on 16 vCPUs (Intel Xeon).", "Together these used 22 vCPU-minutes."]}}